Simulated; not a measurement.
{"formula": "Sc2Fe12P7", "space_group": "Pm", "property": "electric field gradients and quadrupole couplings", "method": {"name": "r²SCAN", "program": "dft", "known_error": "In our tests on 74 crystals, none a known magnet or with a U, 83 quadrupole couplings lay typically 10% from the measured ones, but small ones can be far off, and in four salts with nearly degenerate d orbitals Fe's Mössbauer splittings were mostly 1.6 to 3 times too large."}, "notes": ["The gradients are for atoms at rest. Vzz is the tensor's principal value of largest size. A coupling is the size of eQVzz/h, for the isotope's tabulated quadrupole moment Q (Stone, IAEA, INDC(NDS)-0833, 2021). A site's number counts its element's sites in the structure's order.", "The gradients are those of the magnetic state, whose order, uneven filling of the orbitals or slight distortion can give a site a gradient or an asymmetry that the structure's symmetry forbids. Where it makes a site's atoms differ, the largest is given. An NQR line leaves out the hyperfine field of that order, which would split it.", "The remaining notes are on the crystal's structure and ground state.", "r²SCAN puts the magnetic metals Cr, Fe and Co too low in energy beside many of their compounds, so one that has been made can seem unstable, most of all where that element is among its competing phases.", "r²SCAN can give a metal moments that are too large, or that the real one lacks, and can choose the wrong order."], "caution": "Some of these results are doubtful; see the notes after them.", "values": {"sites": {"Sc1": {"Vzz_1e21_V_per_m2": -0.1, "asymmetry": 0.14, "Vzz_axis": "at 41° to its shortest bond (to P)", "isotope": "45Sc", "quadrupole_coupling_size_MHz": 0.551, "highest_NQR_line_MHz": 0.118}, "Sc2": {"Vzz_1e21_V_per_m2": 0.46, "asymmetry": 0.45, "Vzz_axis": "at 67° to its shortest bond (to P)", "isotope": "45Sc", "quadrupole_coupling_size_MHz": 2.45, "highest_NQR_line_MHz": 0.514}, "Fe1": {"Vzz_1e21_V_per_m2": -2.7, "asymmetry": 0.73}, "Fe2": {"Vzz_1e21_V_per_m2": 2.95, "asymmetry": 0.57}, "Fe3": {"Vzz_1e21_V_per_m2": -0.85, "asymmetry": 0.14}, "Fe4": {"Vzz_1e21_V_per_m2": 2.49, "asymmetry": 0.47}, "Fe5": {"Vzz_1e21_V_per_m2": -1.0, "asymmetry": 0.85}, "Fe6": {"Vzz_1e21_V_per_m2": -1.04, "asymmetry": 0.04}, "Fe7": {"Vzz_1e21_V_per_m2": 2.78, "asymmetry": 0.25}, "Fe8": {"Vzz_1e21_V_per_m2": -2.13, "asymmetry": 0.47}, "Fe9": {"Vzz_1e21_V_per_m2": -1.74, "asymmetry": 0.23}, "Fe10": {"Vzz_1e21_V_per_m2": -4.64, "asymmetry": 0.28}, "Fe11": {"Vzz_1e21_V_per_m2": 2.78, "asymmetry": 0.73}, "Fe12": {"Vzz_1e21_V_per_m2": -3.94, "asymmetry": 0.36}, "P1": {"Vzz_1e21_V_per_m2": -1.78, "asymmetry": 0.75}, "P2": {"Vzz_1e21_V_per_m2": -1.54, "asymmetry": 0.66}, "P3": {"Vzz_1e21_V_per_m2": -3.46, "asymmetry": 0.48}, "P4": {"Vzz_1e21_V_per_m2": 2.94, "asymmetry": 0.37}, "P5": {"Vzz_1e21_V_per_m2": 1.91, "asymmetry": 0.17}, "P6": {"Vzz_1e21_V_per_m2": 1.64, "asymmetry": 0.71}, "P7": {"Vzz_1e21_V_per_m2": 1.1, "asymmetry": 0.24}}}, "structure": {"cell": {"a": 9.165, "b": 3.494, "c": 9.215, "beta": 119.45}, "sites": [["Sc", "1a", 0, 0, 0], ["Sc", "1b", 0.3324, 0.5, 0.6697], ["Fe", "1a", 0.0932, 0, 0.3868], ["Fe", "1a", 0.2966, 0, 0.903], ["Fe", "1a", 0.3866, 0, 0.2153], ["Fe", "1a", 0.6166, 0, 0.7106], ["Fe", "1a", 0.7787, 0, 0.1733], ["Fe", "1a", 0.8249, 0, 0.6113], ["Fe", "1b", 0.05, 0.5, 0.7672], ["Fe", "1b", 0.2297, 0.5, 0.283], ["Fe", "1b", 0.5433, 0.5, 0.1221], ["Fe", "1b", 0.5791, 0.5, 0.4715], ["Fe", "1b", 0.7107, 0.5, 0.9434], ["Fe", "1b", 0.8992, 0.5, 0.4311], ["P", "1a", 0.0911, 0, 0.634], ["P", "1a", 0.3752, 0, 0.4626], ["P", "1a", 0.544, 0, 0.922], ["P", "1a", 0.6697, 0, 0.3369], ["P", "1b", 0.2463, 0.5, 0.0343], ["P", "1b", 0.8004, 0.5, 0.7576], ["P", "1b", 0.944, 0.5, 0.1986]], "relaxed_in": "r²SCAN", "starting_structure": "a calculated one from the Alexandria database"}, "ground_state": {"method": "r²SCAN", "program": "dft", "energy_above_hull_meV_per_atom": 6, "magnetic_order": "ferrimagnetic", "kind_of_order_is_decided_in_this_method": false}, "notes_on_the_results": {"notes": ["At Fe1, Fe2, Fe3, Fe4, Fe5, Fe6, Fe7, Fe8, Fe9, Fe10, Fe11, Fe12, P1, P2, P3, P4, P5, P6 and P7, a coarser mesh of k-points may change the gradient by up to a quarter, or by 0.04 × 10²¹ V/m² where it is small.", "Where the asymmetry is near 1, Vzz's sign and axis say little.", "The remaining notes are on the crystal's structure and ground state.", "The crystal's relaxation began in space group P-6 with 21 atoms in the primitive cell, and didn't keep that symmetry.", "The magnetic order is undecided, since the lowest states are too close to rank with confidence.", "A non-collinear magnetic order, of which none was calculated, is likely to be lower."]}, "run_times": {"this_property": ["r²SCAN single point with electric field gradients, 2 runs (21 atoms, spin-polarised): 6.1 min (336 k-points) and 9.0 min (720 k-points) on 16 vCPUs (AMD EPYC)."]}}